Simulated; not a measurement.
{"formula": "YScAs", "space_group": "I4/mmm", "property": "optical response and colour of a metal", "method": {"name": "r²SCAN", "program": "dft", "known_error": "In our tests on 21 metals, its reflectance near 633 nm missed the measured one by 4 percentage points in the median, but by 19 to 28 in copper, TiN and AuAl₂, and in an earlier test by 38 in VN."}, "notes": ["The spectrum is that of independent particles, without local fields or spin–orbit coupling. The free electrons' damping isn't calculated, but taken as 0.1 eV. The transitions between bands are smeared by 0.1 eV, and their lifetimes, which would smooth peaks and dips, are left out.", "A reflectance is a flat surface's at normal incidence, and the colour is that of its mirror reflection in daylight. They and ε are means over polarisations. The film is free-standing and has that mean ε, and the sunlight is AM1.5G. The sphere is far smaller than the wavelength, and a value for a range is a mean over photon energy. The dip is the lowest clear local minimum from 390 to 750 nm, and its place is only rough.", "These are the figures of the magnetic order that is given, and can change much with that order. The plasma energy and colour can be far off if the moments are false.", "The lowest plasmon is taken as the first energy at which ε₁ rises through zero with an ε₂ under 2, or under 5 if that zero is sharp. The strongest peak of energy loss can lie far higher. Over 8 eV ε₁ often grazes zero, so the plasmon can be many eV wide, and another zero could have counted. Its energy hasn't been tested against measurement.", "The remaining notes are on the crystal's structure and ground state.", "r²SCAN can give a metal moments that are too large, or that the real one lacks, and can choose the wrong order."], "caution": "The crystal's structure or ground state is in some doubt; see the notes after the results.", "values": {"unscreened_plasma_energy_of_free_electrons_eV": 2.98, "least_unscreened_plasma_energy_over_polarisations_eV": 2.22, "polarisation_of_plasmon_and_onset": "across c", "lowest_plasmon_eV": 15.99, "interband_onset_eV": null, "reflectance_percent": {"450 nm": 33, "550 nm": 31, "633 nm": 38, "650 nm": 39}, "permittivity_at_633_nm": {"ε1": 2.7, "ε2": 10}, "dip_in_reflectance": {"wavelength_nm": 520, "reflectance_percent": 30}, "interband_ε2": {"0.5 eV": 17, "0.75 eV": 14, "1 eV": 17, "1.25 eV": 16, "1.5 eV": 14, "2 eV": 9.4, "3 eV": 9.9, "5 eV": 8.7}, "colour_CIELAB": {"L*": 64, "a*": 7, "b*": -1, "C*": 7}, "sunlight_absorbed_by_an_opaque_piece_percent": 58, "daylight_through_a_10_nm_film_percent": 48, "width_of_hyperbolic_range_eV": 0.0, "absorption_of_a_small_sphere_in_water_um2_per_um3": {"400 to 700 nm": 14, "700 to 1350 nm": 8.3}, "mean_interband_ε2_from_800_to_2500_nm": 15}, "structure": {"cell": {"a": 4.133, "c": 15.734}, "sites": [["Y", "4e", 0, 0, 0.1784], ["Sc", "4c", 0, 0.5, 0], ["As", "4e", 0, 0, 0.3711]], "relaxed_in": "r²SCAN", "starting_structure": "a calculated one from the Alexandria database"}, "ground_state": {"method": "r²SCAN", "program": "dft", "energy_above_hull_meV_per_atom": 47, "magnetic_order": "ferromagnetic"}, "notes_on_the_results": {"notes": ["The free electrons' plasma energy is 2.98 eV (3.3 across c and 2.2 along c). The plasmon is given for light polarised across c, where the crystal conducts best. That polarisation's ε₁ first rises through zero at 0.90 eV, but with an ε₂ of 15 that is too damped to count as a plasmon. The lowest zero that is sharp, or has little loss, is the plasmon at 15.99 eV.", "Up to 8 eV, the mean ε₂ of the transitions between bands has local peaks of 12 at 3.4 eV and 11 at 4.4 eV. For light polarised across c, the ε₂ of the transitions between bands is already over 1 at 0.3 eV, the lowest energy that is looked at, so no onset is given. A clear window, in which it stays under 1 just above the plasmon, is looked for only where the plasmon lies under 5 eV.", "At 633 nm, depending on the polarisation, it reflects 36% across c and 43% along c, a contrast of 7 points.", "Between 0.5 and 5 eV, a small sphere of it in water absorbs with its most prominent peak at 2.08 eV, where its cross-section for each volume is 16 μm² per μm³ and ε is 1.2 + 9.6i for the polarisation that absorbs most. By 5 eV that cross-section has risen further, to 50. The sphere's plasmon needs ε₁ near −3.5 and a small ε₂.", "From 6.44 eV to 6.95 eV, ε₁ is negative for one polarisation and positive for another, and that is the widest of several such stretches. But to count as hyperbolic it has to be larger in size than ε₂ in both, and no such range is 0.05 eV wide. Within that stretch it comes nearest at 6.72 eV, where ε is −2.4 + 7.3i across c and 1.4 + 7.6i along c.", "The remaining notes are on the crystal's structure and ground state.", "Another structure of this formula, one from Alexandria in space group P4/nmm, lies 19 meV per atom below the crystal."]}, "run_times": {"this_property": ["r²SCAN single point with independent-particle optics (6 atoms, 784 k-points, 392-point k-mesh for the optics, 99 bands, k·p interpolation between the k-points, spin-polarised): 79 s on 4 vCPUs (AMD EPYC)."]}}